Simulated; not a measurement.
{"formula": "CoSeO3·H2O", "space_group": "P2_1/c", "property": "electronic permittivity and Born charges", "method": {"name": "HSE06 perturbation theory, with the ions held, on the structure from r²SCAN+U+rVV10 (U = 2.3 eV on Co), in its magnetic order", "program": "dft", "known_error": "In our tests of HSE06 on 15 magnetic insulators, beside four in which it gave no value or didn't finish, the electronic permittivity was typically 6% from the measured one, and no crystal's mean error was much over 10%, except in two compounds of Eu, whose values were 20 and 51% too high, but no tested crystal was molecular or hydrogen-bonded or was made of layers or chains."}, "notes": ["The indices and the reflectance, at normal incidence, hold well below the gap and above the vibrations, and the polarisability is by Clausius and Mossotti's relation. A single permittivity is a mean over directions, and the single index and the reflectance follow from the mean electronic permittivity. The principal indices are listed lowest first, and the birefringence is their spread.", "Tensors have x along a and y in the plane of a and b, and a Born tensor is that of the atom at its site's listed position, with a row for each direction of the field. An element's sites are numbered in the structure's order.", "The structure's stability wasn't tested in HSE06.", "The remaining notes are on the crystal's structure and ground state.", "In our tests on oxides, the gap in r²SCAN with a U missed measured ones by 0.5 eV on average, and was about as often too wide as too narrow.", "r²SCAN+U+rVV10 can choose the wrong magnetic order, or give one to a crystal that really has none."], "values": {"electronic_permittivity": 3.13, "refractive_index": 1.77, "principal_refractive_indices": [1.682, 1.794, 1.832], "birefringence": 0.151, "reflectance_below_the_gap": 0.077, "electronic_polarisability_Å3_per_formula_unit": 8.56, "electronic_permittivity_tensor": [[3.22, 0, 0.02], [0, 3.36, 0], [0.02, 0, 2.83]], "born_charges_e": [{"site": "Co", "mean": 2.16, "tensor": [[2.26, -0.03, 0.01], [0.02, 2.28, 0.04], [0, -0.15, 1.94]]}, {"site": "H1", "mean": 0.59, "tensor": [[0.81, -0.1, -0.06], [0.03, 0.59, 0.1], [-0.07, 0.05, 0.38]]}, {"site": "H2", "mean": 0.64, "tensor": [[0.7, -0.34, 0.07], [-0.26, 0.79, -0.18], [0.04, -0.07, 0.45]]}, {"site": "Se", "mean": 2.62, "tensor": [[2.7, -0.03, 0.02], [-0.05, 3.11, 0.45], [0.02, 0.47, 2.06]]}, {"site": "O1", "mean": -1.64, "tensor": [[-2.14, -0.12, -0.83], [-0.18, -1.51, -0.48], [-0.31, -0.13, -1.26]]}, {"site": "O2", "mean": -1.13, "tensor": [[-1.18, -0.14, 0.07], [-0.16, -1.11, 0.13], [0.08, 0.22, -1.1]]}, {"site": "O3", "mean": -1.57, "tensor": [[-0.99, 0.06, -0.09], [0.06, -2.57, 0.86], [-0.04, 0.01, -1.17]]}, {"site": "O4", "mean": -1.68, "tensor": [[-2.16, -0.21, 0.8], [-0.3, -1.58, 0.45], [0.29, 0.08, -1.29]]}]}, "structure": {"cell": {"a": 5.657, "b": 4.761, "c": 13.16, "beta": 103.16}, "sites": [["Co", "4e", 0.2383, 0.1829, 0.2315], ["H", "4e", 0.0255, 0.7093, 0.612], ["H", "4e", 0.3015, 0.7348, 0.1279], ["Se", "4e", 0.3317, 0.7316, 0.9016], ["O", "4e", 0.0676, 0.5859, 0.827], ["O", "4e", 0.1789, 0.6163, 0.6118], ["O", "4e", 0.309, 0.0708, 0.8696], ["O", "4e", 0.4836, 0.0865, 0.6747]], "relaxed_in": "r²SCAN+U+rVV10 (U = 2.3 eV on Co)", "starting_structure": "a calculated one from the Materials Project"}, "ground_state": {"method": "r²SCAN+U+rVV10", "program": "dft", "energy_above_hull_meV_per_atom": 8, "magnetic_order": "antiferromagnetic"}, "notes_on_the_results": {"notes": ["Light that passes straight through the layers has indices of 1.793 and 1.832, which differ by 0.039."]}, "run_times": {"this_property": ["HSE06 single point (32 atoms, 9 k-points, spin-polarised): 98 s on 16 vCPUs (Intel Xeon).", "HSE06 DFPT permittivity and Born charges with their ground state (32 atoms, 9 k-points, further k-points of its own for the field's response, spin-polarised): 6.9 min on 32 vCPUs (Intel Xeon).", "Together these used 4.1 vCPU-hours."]}}